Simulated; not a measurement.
{"formula": "ZrSnSeS3", "space_group": "Pmn2_1", "property": "orbital make-up of the electronic states", "method": {"name": "r²SCAN+rVV10, with Löwdin's projections of the states", "program": "our DFT code", "known_error": "In our tests on 61 crystals, our DFT code and VASP agreed within 0.05 eV on a centre and 1 point on a share nine times in ten, but another choice of orbitals often changes a share by 10 to 60% of itself, and typically moves a centre by 0.1 eV, or by 0.3 for an early metal's d and 0.7 for a metal's p."}, "notes": ["Our DFT code projects the states on free atoms' orbitals, made orthogonal by Löwdin's method, and our own script averages over energy, so counts and shares are approximate.", "A shell's centre is the mean energy of the middle 80% of its filled states, over all its element's atoms, and its marks are the means around their 10% and 90% points. Its count includes its share of the bonds, so a formally empty shell has one too.", "Energies are from the valence-band top, and states are counted down to −17 eV. A shell may have gaps between its marks, so its centre is a mean and needn't be a level. Weight in a distant band can pull a mark far out, and the centre too.", "The shares of the highest filled and the lowest empty state are means over any states that are degenerate with them. Those within 0.3 eV can differ, since a flatter band nearby can outweigh that state.", "The rest of the states lies in shells that aren't named, such as most elements' outer s, or in no orbital, as between the atoms. Most metals' empty p shells aren't projected on, so their neighbours' counts and shares take in part of that weight.", "These states are calculated without spin–orbit coupling, which would split Se 4p and Sn 5p."], "caution": "The crystal's structure or ground state is in some doubt; see the notes after the results.", "values": {"filled_shells": {"Zr 4d": {"electrons_per_atom": 2.5, "centre_eV": null, "lower_mark_eV": null, "upper_mark_eV": -1.2}, "Sn 5s": {"electrons_per_atom": 1.2, "centre_eV": -7.84, "lower_mark_eV": -13.5, "upper_mark_eV": -5.4}, "Sn 5p": {"electrons_per_atom": 2.0, "centre_eV": null, "lower_mark_eV": null, "upper_mark_eV": -2.2}, "Se 4p": {"electrons_per_atom": 4.4, "centre_eV": -1.94, "lower_mark_eV": -4.8, "upper_mark_eV": -0.5}, "S 3p": {"electrons_per_atom": 4.6, "centre_eV": -2.2, "lower_mark_eV": -4.3, "upper_mark_eV": -0.6}}, "shares_within_0.3_eV_of_the_valence_band_top_percent": {"S 3p": 65, "Se 4p": 29, "Zr 4d": 2, "Sn 5p": 1, "the rest": 2}, "shares_within_0.3_eV_of_the_conduction_band_bottom_percent": {"Zr 4d": 32, "Sn 5s": 27, "Se 4p": 18, "S 3p": 17, "Sn 5p": 1, "the rest": 4}, "shares_of_the_highest_filled_state_percent": {"S 3p": 74, "Se 4p": 21, "Zr 4d": 2, "the rest": 2}, "shares_of_the_lowest_empty_state_percent": {"Zr 4d": 33, "Sn 5s": 27, "Se 4p": 19, "S 3p": 17, "the rest": 4}}, "structure": {"cell": {"a": 3.7, "b": 6.507, "c": 12.041}, "sites": [["Zr", "2a", 0, 0.0716, 0], ["Sn", "2a", 0, 0.4187, 0.4822], ["Se", "2a", 0, 0.4083, 0.8558], ["S", "2a", 0, 0.0767, 0.3732], ["S", "2a", 0, 0.7301, 0.1083], ["S", "2a", 0, 0.7543, 0.6104]], "relaxed_in": "r²SCAN+rVV10", "starting_structure": "a calculated one from the Open Quantum Materials Database"}, "ground_state": {"method": "r²SCAN+rVV10", "program": "our DFT code", "energy_above_hull_meV_per_atom": 79, "magnetic_order": "none"}, "notes_on_the_results": {"notes": ["Part of Zr 4d lies far down, among the s bands, which pull its lower mark down to −10.2 eV, and can pull its centre too, which comes out at −3.23 eV, so neither is given as a value.", "Part of Sn 5p lies far down, among the s bands, which pull its lower mark down to −12.7 eV, and can pull its centre too, which comes out at −5.87 eV, so neither is given as a value.", "The remaining notes are on the crystal's structure and ground state.", "In r²SCAN+rVV10, a gap as narrow as this crystal's is often half the real one, or less."]}, "run_times": {"this_property": ["Our DFT code, r²SCAN+rVV10 single point with density of states (12 atoms, 120 k-points, 675-point k-mesh for the density of states): 39 s on 16 vCPUs (AMD EPYC)."]}}